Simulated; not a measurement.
{"formula": "HfFeCo", "space_group": "Imma", "property": "relaxed structure and formation energy", "method": {"name": "r²SCAN", "program": "dft", "known_error": "On magnetic metals in our tests, it missed measured formation enthalpies by 0.08 eV per atom and volumes by 2% on average. Its competing phases and elements may have used any of our builds. Put on one zero, their energies agreed within 0.13 meV per atom in nine of ten, but about one magnetic run in fifty ended in another state."}, "notes": ["A learned potential took the relaxation's first steps, and DFT finished it. No distortion of lower symmetry was looked for, except any that an order of spins or orbitals brings, so the crystal may be unstable against one.", "The values with spin–orbit coupling rest on a further run, with no atom moved and the spins started along c. All the others leave it out.", "The hull is built from a list of measured and predicted phases of these elements, in the same method. Most of those were relaxed by a learned potential and then loosely by DFT, which in a few left the potential's cell as it was.", "In our tests the cohesive energies of 22 transition metals missed by 0.4 eV per atom on average, and a compound carries its elements' errors in proportion.", "The states at the Fermi level are averaged over about 0.1 eV.", "The formation energy is relative to hcp Hf, ferromagnetic bcc Fe and ferromagnetic fcc Co (lower in r²SCAN than its usual form).", "Our list of phases has no other structure of this formula, so none was compared.", "r²SCAN puts the magnetic metals Cr, Fe and Co too low in energy beside many of their compounds, so one that has been made can seem unstable, most of all where that element is among its competing phases. In our tests, the formation energies of CoSb, Co₂P, Zr₂Co, HfCo₂, FeGe, FeSi and Cr₃Si lay about 0.1 to 0.2 eV per atom above measured ones, but those of Pt's alloys with Cr or Fe (CrPt₃, FePt, FePt₃ and Fe₃Pt) lay about as far below.", "r²SCAN can give a metal moments that are too large, or that the real one lacks, and can choose the wrong order."], "values": {"formation_energy_eV_per_atom": -0.268, "energy_above_hull_meV_per_atom": 49, "cohesive_energy_eV_per_atom": 5.52, "band_gap_eV": 0.0, "states_at_fermi_level_per_eV_per_atom": 0.62, "unenhanced_sommerfeld_coefficient_mJ_per_K2_per_mol_of_atoms": 1.46, "density_g_per_cm3": 11.54, "volume_Å3_per_atom": 14.07, "magnetic_order": "ferromagnetic", "kind_of_order_is_decided_in_this_method": true, "net_moment_μB_per_formula_unit": 2.91, "formation_energy_with_spin_orbit_eV_per_atom": -0.273, "band_gap_with_spin_orbit_eV": 0.0, "states_at_fermi_level_with_spin_orbit_per_eV_per_atom": 0.63, "dimensions_of_bonding": 3, "is_polar": false, "nearest_neighbours_Å": {"Fe–Fe": 2.44, "Fe–Co": 2.45, "Hf–Fe": 2.83}, "neighbours": {"Hf": "6 Fe (2 at 2.83 and 4 at 2.94 Å), 6 Co at 2.87 Å and 4 Hf (2 at 2.99 and 2 at 3.04 Å)", "Fe": "2 Fe at 2.44 Å, 4 Co at 2.45 Å and 6 Hf (2 at 2.83 and 4 at 2.94 Å) [icosahedron]", "Co": "4 Fe at 2.45 Å, 2 Co at 2.53 Å and 6 Hf at 2.87 Å [icosahedron]"}, "lowest_mixture_of_other_formulas": [{"formula": "HfCo", "space_group": "Pm-3m", "share_of_atoms": 0.444, "formation_energy_eV_per_atom": -0.412, "structure_is_from": "the Materials Project"}, {"formula": "HfFe2", "space_group": "Fd-3m", "share_of_atoms": 0.333, "formation_energy_eV_per_atom": -0.256, "structure_is_from": "the Materials Project"}, {"formula": "FeCo", "space_group": "Pm-3m", "share_of_atoms": 0.222, "formation_energy_eV_per_atom": -0.219, "structure_is_from": "the Materials Project"}], "energy_above_that_mixture_meV_per_atom": 49}, "structure": {"cell": {"a": 4.874, "b": 5.059, "c": 6.848}, "sites": [["Hf", "4e", 0, 0.25, 0.6231], ["Fe", "4c", 0.25, 0.25, 0.25], ["Co", "4a", 0, 0, 0]], "relaxed_in": "r²SCAN", "before_relaxation": {"source": "a calculated one from the Alexandria database", "space_group": "Imma", "cell": {"a": 4.835, "b": 5.001, "c": 6.908}, "sites": [["Hf", "4e", 0, 0.25, 0.6221], ["Fe", "4c", 0.25, 0.25, 0.25], ["Co", "4a", 0, 0, 0]]}}, "notes_on_the_results": {"notes": ["The relaxed crystal is itself among the listed phases, one from Alexandria."]}, "run_times": {"relaxation_and_ground_state": ["The learned potential PET-OMat, first guess at the structure, which DFT may not use (6 atoms): 8 s on 4 vCPUs (Intel Xeon).", "r²SCAN single point, 2 runs (6 atoms, spin-polarised): 24 s (5×5×5 k-mesh) and 54 s (8×8×8 k-mesh, light settings) on 4 vCPUs (AMD EPYC).", "r²SCAN relaxation, 4 runs (spin-polarised, 6 steps): from 18 s (6 atoms, 8×8×8 k-mesh) to 44 s (12 atoms, 240 k-points) on 16 vCPUs (AMD EPYC), summing to 2.1 min.", "r²SCAN single point, 5 runs (6 atoms): from 12 s (8×8×8 k-mesh, light settings) to 34 s (8×8×8 k-mesh, spin-polarised, light settings) on 4 vCPUs (AMD EPYC), summing to 1.8 min.", "r²SCAN single point, 11 runs (spin-polarised): from 16 s (12 atoms, 256 k-points, light settings) to 61 s (12 atoms, 500 k-points) on 16 vCPUs (AMD EPYC), summing to 5.5 min.", "r²SCAN single point with band energies (6 atoms, 10×10×10 k-mesh, bands at 433 k-points, spin-polarised): 17 s on 16 vCPUs (AMD EPYC).", "r²SCAN single point with density of states (6 atoms, 192 k-points, 1,536-point k-mesh for the density of states, spin-polarised): 14 s on 16 vCPUs (AMD EPYC).", "r²SCAN+SOC single point with density of states (6 atoms, 192 k-points, 1,536-point k-mesh for the density of states): 29 s on 16 vCPUs (AMD EPYC).", "Together these used 2.5 vCPU-hours."]}}